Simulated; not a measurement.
{"formula": "LaAuZn11", "space_group": "C2/m", "property": "Mössbauer parameters", "of": {"nucleus": "197Au"}, "method": {"name": "r²SCAN", "program": "dft", "known_error": "Those of linear gold(I) were 11 to 38% too small, and those of square-planar gold(III) up to 1.9 mm/s off, most of all where the measured one is near zero."}, "notes": ["Spin–orbit coupling is left out, which can move the gradients at and beside Au. In our tests it moved some heavy elements' by next to nothing, and Bi's in Bi₂Se₃ by over half.", "Where the asymmetry is near 1, the signs and Vzz's axis say little.", "The line was fitted to shifts from −1.47 to +2.45 mm/s, so one outside that range may be further off."], "structure": {"cell": {"a": 5.166, "b": 12.766, "c": 6.849, "beta": 112}, "sites": [["La", "2a", 0, 0, 0], ["Au", "2c", 0, 0, 0.5], ["Zn", "2d", 0, 0.5, 0.5], ["Zn", "4e", 0.25, 0.25, 0], ["Zn", "8j", 0.1062, 0.3854, 0.2232], ["Zn", "8j", 0.1842, 0.18, 0.3558]], "relaxed_in": "r²SCAN", "starting_structure": "a calculated one from the Alexandria database"}, "values": {"sites": {"Au": {"isomer_shift_mm_per_s": null, "quadrupole_splitting_mm_per_s": 0.53, "Vzz_1e21_V_per_m2": 4.32, "asymmetry": 0.99}}}, "ground_state": {"method": "r²SCAN", "program": "dft", "energy_above_hull_meV_per_atom": 52, "magnetic_order": "none"}, "notes_on_the_results": {"notes": ["The parameters are for atoms at rest. Velocities are for the γ ray of 77.3 keV. The splitting has the sign of eQVzz, for the ground level's tabulated quadrupole moment Q of +547 mb (Stone, IAEA, INDC(NDS)-0833, 2021).", "At Au the isomer shift comes out as +2.95 mm/s.", "At Au the asymmetry is so near 1 that the quadrupole splitting and Vzz have no sign.", "By Löwdin's projections in the DFT code, Au's d orbitals hold 9.74 electrons, and dxy + dx²−y² − (dxz + dyz)/2 − dz² is 0.00, with z along the axis of Vzz. These counts move charge from anions to cations, so they compare only between sites with like neighbours, and to about 0.03 electron. A positive imbalance makes Vzz more positive, but uneven p orbitals, which aren't counted, often outweigh it.", "The isomer shift is against a source in Pt, from the density at the nucleus by a straight line that is fitted to the measured shifts of 12 sites. It misses those by nearly a fifth of their range, so the shift isn't given as a value."]}, "run_times": {"this_property": ["r²SCAN single point with electric field gradients (13 atoms, 900 k-points): 92 s on 4 vCPUs (Intel Xeon).", "r²SCAN single point with electric field gradients on a coarser k-mesh as a check (13 atoms, 450 k-points): 85 s on 4 vCPUs (Intel Xeon).", "r²SCAN single point (13 atoms, 450 k-points): 34 s on 16 vCPUs (AMD EPYC).", "Together these used 21 vCPU-minutes."]}}